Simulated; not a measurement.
{"formula": "Y5Sc3Se8", "space_group": "R-3m", "property": "electric field gradients and quadrupole couplings", "method": {"name": "r²SCAN", "program": "dft", "known_error": "In our tests on 74 crystals, 83 quadrupole couplings of various elements lay typically 10% from the measured ones, and within 25% four times in five, though small ones can be far off."}, "notes": ["The gradients are for atoms at rest. Vzz is the tensor's principal value of largest size. A coupling is the size of eQVzz/h, for the isotope's tabulated quadrupole moment Q (Stone, IAEA, INDC(NDS)-0833, 2021). A site's number counts its element's sites in the structure's order."], "caution": "Some of these results are doubtful; see the notes after them.", "structure": {"cell": {"a": 7.998, "c": 19.574}, "sites": [["Y", "3a", 0, 0, 0], ["Y", "3b", 0, 0, 0.5], ["Y", "9d", 0.5, 0, 0.5], ["Sc", "9e", 0.5, 0, 0], ["Se", "6c", 0, 0, 0.2552], ["Se", "18h", 0.1632, 0.8368, 0.5868]], "relaxed_in": "r²SCAN", "starting_structure": "a calculated one from the Alexandria database"}, "values": {"sites": {"Y1": {"Vzz_1e21_V_per_m2": 0.28, "asymmetry": 0.0}, "Y2": {"Vzz_1e21_V_per_m2": -0.39, "asymmetry": 0.0}, "Y3": {"Vzz_1e21_V_per_m2": -0.11, "asymmetry": 0.4}, "Sc": {"Vzz_1e21_V_per_m2": -0.05, "asymmetry": 0.88, "Vzz_axis": "at 51° to its shortest bond (to Se)", "isotope": "45Sc", "quadrupole_coupling_size_MHz": 0.279, "highest_NQR_line_MHz": 0.055}, "Se1": {"Vzz_1e21_V_per_m2": -0.15, "asymmetry": 0.0}, "Se2": {"Vzz_1e21_V_per_m2": -2.58, "asymmetry": 0.06}}}, "ground_state": {"method": "r²SCAN", "program": "dft", "energy_above_hull_meV_per_atom": 27, "magnetic_order": "none"}, "notes_on_the_results": {"notes": ["At Sc, a coarser mesh of k-points changes the gradient by 42%.", "At Y1, Y2, Y3, Se1 and Se2, a coarser mesh of k-points may change the gradient by up to a quarter, or by 0.04 × 10²¹ V/m² where it is small.", "Where the asymmetry is near 1, Vzz's sign and axis say little."]}, "run_times": {"this_property": ["r²SCAN single point with electric field gradients, 2 runs (16 atoms): 13 s (7×7×7 k-mesh) and 30 s (8×8×8 k-mesh) on 16 vCPUs (Intel Xeon)."]}}